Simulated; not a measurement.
{"material": "amorphous SiO₂/largely crystalline HfO₂ with an oxide layer of 50% Ag and 50% Dy", "family": "dipole layers between amorphous silica and largely crystalline hafnia", "design": {"dopant": "Ag", "codopant": "Dy", "share": 50}, "added_cations_1e14_per_cm2": {"Ag": 3.63, "Dy": 3.63}, "method": "Learned potentials made this structure. NEP89 quenched the two films, and PET-MAD relaxed them, and then, with every mass set to 25 u, melted the middle of the stack at 5000 K, held it at 3200 K for 4.5 ps, cooled it to 1400 K in 9 ps and then to 100 K, and relaxed it. r²SCAN in our DFT code at 500 eV (PAW, Γ point, dipole correction) then relaxed it for up to 12 steps, towards 0.12 eV/Å. Atoms tagged 0 stayed where the potentials put them, and those tagged 2 moved as one body. The undoped stacks' and crystalline oxides' values were calculated beforehand in our DFT code, with the same PAW files. A threshold shift is the vacuum step of a blank, which is the same stack with a layer of HfO₂, less this stack's. The learned potential is poor for open 4f shells, so it melted Y in place of Dy, and only the DFT relaxation tells the two apart. There Dy is trivalent, with its 4f electrons held in the core, so their levels are left out of the gap.", "check_against_measurements": "This method missed its check: for six elements, differences between mean shifts were 0.32 V off, where 0.25 was allowed and predicting no change gives 0.44. That supports a large change's direction, and not its size. The other quantities are unchecked. No measured shift was compared for Ag. Measured with Dy alone, in other stacks: about −0.25 V from a 1 nm cap, of which an unknown share reached the interface (Van Elshocht et al., Journal of Vacuum Science and Technology B 27, 209, 2009).", "limits": "There is no silicon channel, gate metal or fixed charge, and the layer was put at the interface by hand. The potentials have no explicit long-range electrostatics. PET-MAD's energies favour large dipoles more than r²SCAN's do, so it probably exaggerates differences between layers. The slab's free faces can set its gap. The melt's height is fixed by an assumed volume for each oxide, which the added thickness mostly repeats.", "note": "This is one small glass. Its step scatters from glass to glass by 0.6 to 1.2 V, depending on the layer, so only the mean of many is a prediction. A state's shares are as our DFT code divides it among the atoms, and another division would give other shares.", "caution": "Some of these results are doubtful; see the notes after them.", "zero_of_the_shifts": "The blank only adds HfO₂ to HfO₂, which should shift nothing, yet its vacuum step lies 0.26 ± 0.05 V from that of the stack with no layer, for an unknown cause. So the zero of these shifts is unsure by about that much, and those from the blank were mostly more negative than the measured ones.", "threshold_shift_of_all_cells_V": {"mean": -0.834, "standard_error": 0.084, "cells": 120, "mean_from_the_stack_with_no_layer": -0.566}, "r2SCAN": {"vacuum_step_hafnia_less_silica_eV": -1.159, "slab_gap_eV": 2.896, "highest_filled_state_shares": {"Si": 0.03, "O": 0.33, "Hf": 0.0, "Dy": 0.01, "Ag": 0.64}, "lowest_empty_state_shares": {"Si": 0.07, "O": 0.49, "Hf": 0.02, "Dy": 0.03, "Ag": 0.39}, "threshold_shift_V": -0.214, "largest_force_left_eV_per_angstrom": 0.256, "dopants": {"Ag": {"effective_coordination_number": 2.59, "oxygen_bond_angstrom": 2.251, "share_of_its_oxygens_on_Si": 0.9, "share_of_its_oxygens_on_Hf": 0.1}, "Dy": {"effective_coordination_number": 4.68, "oxygen_bond_angstrom": 2.224, "share_of_its_oxygens_on_Si": 0.69, "share_of_its_oxygens_on_Hf": 0.44}}, "Si_O_Si_bridges": 42, "oxygens_on_one_Si": 12, "O_O_bonds": 0}, "structure_from_the_learned_potentials": {"cell_angstrom": [10.5, 10.5, 29.0], "elements": "Si Si Si O Si O Si O O O O Si Si Si Si O O Si O Si Si O O Si O Si O O Si O O Si O Si O Si Si O Si Si Si O O O O O O O O Si O O O O Si O O O O O O O O O O O O O O O O O O Hf Hf O O O O O O O O O Hf O O O O O O O O Hf O O O Hf O Hf O O Hf O Hf Hf Hf O O O Hf O O Hf Hf O O Hf O O Hf Hf O O O Hf Hf O O Hf Hf O Hf O O O O Hf Hf O O Hf O O Dy O O O O Dy Ag Ag Ag Dy O O O O Dy Ag", "tags": "1011110001110111010111011010011010000100011100000101010010010000010101112111121121112221222121112212112211222222221122221121211112112121121212211111111111111111", "positions_angstrom": [[3.01, 6.779, 11.58], [4.583, 10.281, 6.242], [5.8, 5.949, 11.133], [0.301, 1.69, 10.279], [8.492, 7.015, 12.165], [8.658, 3.644, 10.136], [7.96, 3.932, 8.628], [3.571, 0.845, 5.484], [2.392, 4.998, 7.746], [2.032, 3.457, 13.596], [5.922, 6.9, 9.793], [9.711, 0.899, 13.1], [2.43, 1.911, 6.001], [6.18, 2.11, 15.311], [4.558, 3.097, 10.558], [3.124, 0.849, 10.038], [4.439, 0.126, 7.845], [1.972, 4.046, 12.13], [9.932, 1.533, 7.501], [9.913, 2.925, 10.942], [10.202, 0.151, 10.421], [4.609, 6.588, 12.006], [4.771, 2.489, 9.023], [4.868, 0.932, 12.734], [5.5, 4.434, 10.659], [3.667, 1.329, 8.647], [3.066, 6.492, 9.937], [2.744, 3.464, 5.573], [8.448, 7.494, 6.799], [4.418, 3.588, 18.119], [6.894, 3.501, 14.956], [3.612, 7.319, 6.53], [2.168, 5.643, 12.402], [7.721, 10.218, 6.061], [0.664, 5.128, 5.881], [2.115, 6.365, 8.578], [6.062, 6.389, 8.268], [9.217, 2.247, 12.286], [2.249, 4.91, 6.122], [8.604, 1.15, 8.354], [9.87, 1.815, 5.897], [3.072, 3.558, 11.024], [0.244, 9.3, 9.692], [9.161, 7.373, 10.71], [9.361, 3.34, 5.56], [0.924, 1.578, 5.432], [7.606, 2.42, 8.169], [9.434, 7.773, 8.077], [8.337, 8.736, 5.759], [10.135, 7.769, 9.505], [4.711, 6.505, 7.408], [5.203, 2.114, 11.668], [7.852, 10.403, 7.674], [10.136, 10.291, 11.984], [9.651, 4.77, 6.303], [9.295, 4.494, 7.876], [0.692, 6.567, 9.302], [6.132, 10.405, 5.716], [3.072, 6.178, 5.473], [0.417, 1.136, 14.131], [4.128, 8.732, 5.943], [7.008, 7.414, 7.493], [8.808, 6.131, 5.969], [6.715, 4.896, 8.258], [2.352, 7.602, 7.539], [9.561, 6.405, 13.201], [8.712, 0.802, 5.318], [3.431, 0.912, 13.404], [2.51, 1.845, 7.628], [8.724, 0.539, 9.841], [7.272, 5.892, 11.827], [0.502, 3.996, 11.403], [8.627, 1.696, 23.609], [3.061, 6.99, 19.462], [8.504, 10.439, 19.6], [4.416, 6.88, 17.972], [4.777, 10.413, 18.038], [8.597, 3.446, 21.655], [0.203, 5.286, 16.046], [9.656, 3.363, 18.001], [0.942, 8.682, 23.682], [4.459, 8.627, 20.021], [7.272, 8.919, 19.162], [1.657, 6.879, 17.894], [4.752, 5.184, 22.139], [8.631, 8.688, 23.618], [8.594, 10.435, 21.663], [1.19, 1.078, 16.624], [5.871, 3.437, 21.842], [3.381, 1.688, 23.621], [8.6, 6.946, 21.653], [4.567, 1.733, 19.964], [0.627, 6.94, 21.853], [3.054, 3.488, 19.54], [6.976, 1.26, 16.467], [7.176, 5.179, 19.947], [3.383, 8.679, 23.609], [7.341, 6.937, 23.235], [2.08, 1.528, 19.553], [10.007, 5.192, 22.14], [6.9, 3.603, 18.004], [6.935, 6.748, 17.976], [7.336, 3.442, 23.235], [3.348, 6.918, 21.661], [8.302, 6.914, 19.52], [3.454, 10.421, 19.581], [10.007, 8.687, 22.152], [3.342, 10.441, 21.664], [3.342, 3.428, 21.655], [3.381, 5.175, 23.615], [10.008, 1.69, 22.147], [0.94, 1.69, 23.677], [0.938, 5.19, 23.673], [7.339, 10.439, 23.243], [5.749, 8.48, 17.813], [9.701, 5.157, 19.907], [0.619, 3.44, 21.856], [2.092, 10.435, 23.252], [6.192, 8.685, 23.667], [0.62, 10.437, 21.869], [8.306, 3.422, 19.508], [5.738, 5.196, 18.501], [6.186, 5.188, 23.664], [0.22, 8.578, 15.989], [8.628, 5.196, 23.606], [0.464, 5.17, 18.136], [5.648, 1.88, 18.005], [7.263, 1.494, 19.33], [9.749, 1.707, 20.035], [2.091, 6.931, 23.246], [0.369, 8.44, 18.06], [2.028, 9.008, 19.154], [4.75, 1.689, 22.145], [9.612, 6.881, 18.03], [6.188, 1.694, 23.668], [1.95, 5.237, 19.717], [9.752, 8.628, 19.973], [4.759, 8.683, 22.142], [0.543, 1.852, 18.325], [5.866, 10.438, 21.858], [9.82, 10.438, 18.031], [2.091, 3.436, 23.244], [5.873, 6.934, 21.844], [4.438, 5.26, 20.051], [0.593, 6.713, 14.566], [4.682, 2.178, 15.99], [1.693, 3.495, 17.954], [5.999, 1.211, 13.941], [5.396, 9.984, 12.268], [6.701, 9.505, 14.029], [7.425, 3.777, 12.847], [8.768, 4.317, 15.651], [2.68, 9.755, 11.184], [2.48, 1.945, 14.971], [6.205, 8.756, 15.991], [8.566, 0.253, 14.045], [2.315, 8.056, 12.224], [7.734, 8.253, 12.765], [9.898, 0.082, 15.798], [5.25, 9.357, 10.122]]}, "structure_after_r2SCAN": {"cell_angstrom": [10.5, 10.5, 29.0], "elements": "Si Si Si O Si O Si O O O O Si Si Si Si O O Si O Si Si O O Si O Si O O Si O O Si O Si O Si Si O Si Si Si O O O O O O O O Si O O O O Si O O O O O O O O O O O O O O O O O O Hf Hf O O O O O O O O O Hf O O O O O O O O Hf O O O Hf O Hf O O Hf O Hf Hf Hf O O O Hf O O Hf Hf O O Hf O O Hf Hf O O O Hf Hf O O Hf Hf O Hf O O O O Hf Hf O O Hf O O Dy O O O O Dy Ag Ag Ag Dy O O O O Dy Ag", "tags": "1011110001110111010111011010011010000100011100000101010010010000010101112111121121112221222121112212112211222222221122221121211112112121121212211111111111111111", "positions_angstrom": [[3.061, 6.772, 11.52], [4.583, 10.281, 6.242], [5.863, 5.942, 11.164], [0.29, 1.655, 10.234], [8.673, 6.945, 12.262], [8.699, 3.645, 10.136], [7.96, 3.932, 8.628], [3.571, 0.845, 5.484], [2.392, 4.998, 7.746], [1.98, 3.556, 13.608], [5.947, 6.86, 9.803], [9.84, 0.941, 13.109], [2.43, 1.911, 6.001], [6.226, 1.896, 15.13], [4.726, 3.035, 10.567], [3.099, 0.829, 10.012], [4.439, 0.126, 7.845], [2.071, 3.99, 12.07], [9.932, 1.533, 7.501], [9.972, 2.924, 10.912], [10.166, 0.14, 10.402], [4.629, 6.547, 11.995], [4.771, 2.489, 9.023], [5.094, 0.788, 12.573], [5.652, 4.383, 10.749], [3.667, 1.329, 8.647], [3.111, 6.446, 9.895], [2.744, 3.464, 5.573], [8.448, 7.494, 6.799], [4.674, 2.888, 17.933], [6.882, 3.36, 15.054], [3.612, 7.319, 6.53], [2.245, 5.596, 12.322], [7.721, 10.218, 6.061], [0.664, 5.128, 5.881], [2.115, 6.365, 8.578], [6.062, 6.389, 8.268], [9.357, 2.319, 12.339], [2.249, 4.91, 6.122], [8.604, 1.15, 8.354], [9.87, 1.815, 5.897], [3.27, 3.45, 11.144], [0.224, 9.307, 9.668], [9.183, 7.404, 10.762], [9.361, 3.34, 5.56], [0.924, 1.578, 5.432], [7.606, 2.42, 8.169], [9.434, 7.773, 8.077], [8.337, 8.736, 5.759], [10.128, 7.773, 9.515], [4.711, 6.505, 7.408], [5.435, 1.881, 11.421], [7.852, 10.403, 7.674], [10.068, 10.3, 11.959], [9.651, 4.77, 6.303], [9.295, 4.494, 7.876], [0.703, 6.582, 9.319], [6.132, 10.405, 5.716], [3.072, 6.178, 5.473], [0.726, 0.995, 13.921], [4.128, 8.732, 5.943], [7.008, 7.414, 7.493], [8.808, 6.131, 5.969], [6.715, 4.896, 8.258], [2.352, 7.602, 7.539], [9.696, 5.962, 13.016], [8.712, 0.802, 5.318], [3.643, 0.94, 13.211], [2.51, 1.845, 7.628], [8.686, 0.546, 9.844], [7.28, 6.044, 11.94], [0.662, 3.937, 11.254], [8.848, 0.991, 23.31], [3.319, 6.259, 19.171], [8.817, 9.722, 19.256], [4.644, 6.183, 17.668], [4.985, 9.748, 17.772], [8.817, 2.742, 21.356], [0.396, 4.509, 15.877], [9.906, 2.632, 17.741], [1.163, 7.977, 23.384], [4.693, 7.922, 19.716], [7.523, 8.227, 18.908], [1.907, 6.122, 17.649], [4.972, 4.479, 21.84], [8.851, 7.983, 23.32], [8.815, 9.73, 21.364], [1.602, 0.396, 16.295], [6.092, 2.732, 21.544], [3.602, 0.984, 23.322], [8.82, 6.241, 21.355], [4.773, 1.014, 19.71], [0.847, 6.235, 21.555], [3.264, 2.758, 19.266], [6.919, 0.732, 16.081], [7.42, 4.502, 19.649], [3.603, 7.974, 23.31], [7.561, 6.232, 22.936], [2.29, 0.814, 19.232], [10.227, 4.487, 21.842], [7.141, 2.887, 17.778], [7.171, 6.079, 17.689], [7.556, 2.737, 22.936], [3.568, 6.213, 21.362], [8.529, 6.241, 19.219], [3.657, 9.711, 19.289], [10.228, 7.982, 21.853], [3.562, 9.736, 21.366], [3.563, 2.723, 21.356], [3.601, 4.47, 23.316], [10.228, 0.985, 21.848], [1.161, 0.985, 23.379], [1.158, 4.485, 23.374], [7.559, 9.734, 22.944], [5.97, 7.805, 17.586], [9.927, 4.444, 19.634], [0.84, 2.735, 21.558], [2.312, 9.73, 22.954], [6.412, 7.98, 23.368], [0.841, 9.732, 21.57], [8.547, 2.713, 19.226], [5.99, 4.515, 18.206], [6.406, 4.483, 23.366], [0.688, 7.746, 15.673], [8.848, 4.491, 23.307], [0.693, 4.441, 17.904], [5.865, 1.18, 17.785], [7.514, 0.745, 19.007], [10.011, 0.956, 19.713], [2.311, 6.226, 22.947], [0.648, 7.696, 17.725], [2.273, 8.3, 18.827], [4.971, 0.984, 21.846], [9.853, 6.177, 17.75], [6.409, 0.99, 23.369], [2.185, 4.488, 19.462], [10.013, 7.96, 19.656], [4.979, 7.978, 21.844], [0.784, 1.116, 17.963], [6.087, 9.734, 21.56], [10.084, 9.72, 17.553], [2.312, 2.731, 22.945], [6.093, 6.229, 21.546], [4.681, 4.603, 19.758], [0.868, 5.852, 14.318], [4.716, 1.848, 15.719], [1.949, 2.773, 17.61], [6.276, 1.195, 13.662], [5.611, 9.781, 12.282], [6.963, 9.494, 14.136], [7.657, 3.978, 13.035], [8.893, 3.846, 15.57], [2.681, 9.772, 11.19], [2.628, 1.846, 14.848], [6.43, 8.26, 15.82], [8.849, 0.265, 14.19], [2.334, 8.026, 12.136], [8.306, 8.18, 13.176], [10.572, -0.715, 15.283], [5.192, 9.361, 10.101]]}, "notes_on_the_results": {"known_limit": "Where our DFT code holds a lanthanide's 4f shell in the core, it uses pslibrary's PAW files with an added f projector. That projector was set by agreement with VASP, so a repeat in VASP isn't wholly independent. "}, "run_times": ["melt and quench of 2 cells with the learned potential PET-MAD, 64 runs (160 atoms): 2,062 to 4,887 s each on 4 vCPUs (AMD EPYC, Intel Xeon).", "r²SCAN relaxation in our DFT code, 120 runs (160 atoms): 135 to 909 s each on 16 vCPUs (AMD EPYC, Intel Xeon).", "HSE06 single point in our DFT code, 3 runs (160 atoms): 547 to 818 s each on 16 vCPUs (AMD EPYC)."]}